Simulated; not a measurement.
{"formula": "Mg2HfZrN4", "space_group": "P2/m", "property": "relaxed structure and formation energy", "method": {"name": "r²SCAN", "program": "dft", "known_error": "On compounds other than oxides and halides in our tests, it missed measured formation enthalpies by 0.06 eV per atom and volumes by 1.6% on average. Its competing phases and elements may have used one too. Put on one zero, their energies agreed within 0.13 meV per atom in nine of ten, but about one magnetic run in fifty ended in another state."}, "notes": ["A learned potential took the relaxation's first steps, and DFT finished it. No distortion of lower symmetry was looked for, except any that an order of spins or orbitals brings, so the crystal may be unstable against one.", "The values with spin–orbit coupling rest on a further run, with no atom moved. All the others leave it out.", "The hull is built from a list of measured and predicted phases of these elements, in the same method. Most of those were relaxed by a learned potential and then loosely by DFT, which in a few left the potential's cell as it was.", "In our tests the cohesive energies of 22 transition metals missed by 0.4 eV per atom on average, and a compound carries its elements' errors in proportion.", "A label such as Mg1 counts that element's sites, in the structure's order.", "The formation energy is relative to hcp Mg, hcp Hf, ω-Zr (lower in r²SCAN than its usual form) and N₂ molecules.", "Our list of phases has no other structure of this formula, so none was compared.", "The gap in r²SCAN is typically 20 to 30% too narrow, by our tests."], "values": {"formation_energy_eV_per_atom": -1.631, "energy_above_hull_meV_per_atom": 13, "cohesive_energy_eV_per_atom": 5.96, "band_gap_eV": 1.5, "gap_is_direct": true, "least_direct_gap_eV": 1.5, "density_g_per_cm3": 6.85, "volume_Å3_per_atom": 11.34, "magnetic_order": "none", "formation_energy_with_spin_orbit_eV_per_atom": -1.631, "band_gap_with_spin_orbit_eV": 1.46, "least_direct_gap_with_spin_orbit_eV": 1.47, "dimensions_of_bonding": 3, "is_polar": false, "nearest_neighbours_Å": {"Hf–N": 2.2, "Zr–N": 2.22, "Mg–N": 2.28}, "neighbours": {"Mg1": "6 N at 2.28 Å [MgN₆ octahedron]", "Mg2": "6 N at 2.29 Å [MgN₆ octahedron]", "Hf": "6 N (2 at 2.20 and 4 at 2.21 Å), 6 Mg at 3.16 Å, 4 Zr at 3.20 Å and 2 Hf at 3.20 Å [HfN₆ octahedron]", "Zr": "6 N at 2.22 Å, 6 Mg at 3.16 Å, 4 Hf at 3.20 Å and 2 Zr at 3.20 Å [ZrN₆ octahedron]", "N1": "2 Hf at 2.21 Å, 1 Zr at 2.22 Å and 3 Mg (1 at 2.28 and 2 at 2.29 Å)", "N2": "1 Hf at 2.20 Å, 2 Zr at 2.22 Å and 3 Mg (2 at 2.28 and 1 at 2.29 Å)"}, "shortest_distances_of_other_pairs_Å": {"Mg–Mg": 3.2}, "lowest_mixture_of_other_formulas": [{"formula": "MgHfN2", "space_group": "I4_1/amd", "share_of_atoms": 0.5, "formation_energy_eV_per_atom": -1.68, "structure_is_by_analogy": true}, {"formula": "MgZrN2", "space_group": "I4_1/amd", "share_of_atoms": 0.5, "formation_energy_eV_per_atom": -1.609, "structure_is_from": "the Materials Project"}], "energy_above_that_mixture_meV_per_atom": 13}, "structure": {"cell": {"a": 5.445, "b": 3.197, "c": 5.538, "beta": 109.82}, "sites": [["Mg", "1a", 0, 0, 0], ["Mg", "1f", 0, 0.5, 0.5], ["Hf", "1e", 0.5, 0.5, 0], ["Zr", "1g", 0.5, 0, 0.5], ["N", "2m", 0.2625, 0, 0.7561], ["N", "2n", 0.2623, 0.5, 0.2521]], "relaxed_in": "r²SCAN", "before_relaxation": {"source": "a calculated one from the Alexandria database", "space_group": "P2/m", "cell": {"a": 5.48, "b": 3.216, "c": 5.571, "beta": 109.81}, "sites": [["Mg", "1a", 0, 0, 0], ["Mg", "1f", 0, 0.5, 0.5], ["Hf", "1e", 0.5, 0.5, 0], ["Zr", "1g", 0.5, 0, 0.5], ["N", "2m", 0.2628, 0, 0.7574], ["N", "2n", 0.2616, 0.5, 0.2507]]}}, "notes_on_the_results": {"notes": ["Through its 6 N, Mg1 shares edges with 6 Mg, 4 Hf and 2 Zr, and corners with 6 Zr. Through its 6 N, Mg2 shares edges with 6 Mg, 2 Hf and 4 Zr, and corners with 6 Hf. Through its 6 N, Hf shares edges with 6 Mg, 2 Hf and 4 Zr, and corners with 6 Mg. Through its 6 N, Zr shares edges with 6 Mg, 4 Hf and 2 Zr, and corners with 6 Mg.", "No moments survive from a start with parallel spins.", "The band gap is direct, at Γ."]}, "run_times": {"relaxation_and_ground_state": ["The learned potential PET-MAD, first guess at the structure, which DFT may not use (8 atoms): 13 s on 4 vCPUs (Intel Xeon).", "r²SCAN single point, 3 runs (8 atoms): from 7 s (60 k-points) to 24 s (420 k-points) on 4 vCPUs (AMD EPYC), summing to 42 s.", "r²SCAN relaxation (8 atoms, 96 k-points, 6 steps): 13 s on 4 vCPUs (AMD EPYC).", "r²SCAN single point with band energies, 2 runs (8 atoms, 96 k-points): 9 s (bands at 36 k-points) and 17 s (bands at 208 k-points) on 4 vCPUs (AMD EPYC).", "r²SCAN+SOC single point with band energies (8 atoms, 60 k-points, bands at 13 k-points): 14 s on 4 vCPUs (AMD EPYC).", "Together these used 7.2 vCPU-minutes."]}}